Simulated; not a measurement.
{"property": "charge levels of a point defect", "host": "wurtzite BeO", "formula": "BeO", "space_group": "P6_3mc", "defect": "a vacancy of Be", "symbol": "v_Be", "method": "The defects' values and the gaps are calculated by DFT, and not measured. The main ones are the hybrid HSE06's, with PBE0's and r²SCAN's beside them where those were obtained. The program is the DFT code, a plane-wave PAW code, at 420 eV, with one mean-value k-point in each supercell. In every functional the cell is held at r²SCAN's lattice, and the host's sites and the distances between them are r²SCAN's. At each charge r²SCAN relaxed many starts in the small cell (sites, bonds made or broken, spins and random moves), and the best of those in the main cell. HSE06 then relaxed the best few at the charges that might be stable, with further starts where a carrier might settle on one atom. PBE0, whose gap is wider, relaxed HSE06's lowest states again. Charged cells have Kumagai and Oba's correction (Phys. Rev. B 89, 195205), by our own code, with the static permittivity. Band edges are the perfect crystal's in the same functional, a hybrid's from a coarse mesh plus r²SCAN's change to a fine one, and they aren't shifted to the measured gap. As a check of the size, r²SCAN's lowest structures were relaxed again in the large cell. There is no spin–orbit coupling, dispersion term or vibrational energy. Each run's spin is collinear and fixed. Open shells with no net spin were tried only on dangling bonds in a covalent crystal, or where some moments had turned over by themselves. Holes on separate anions were mostly tried only with parallel spins, so their net spin is undecided.", "known_error": "Against 60 measured levels of pairs, most of them in Si and none a deep one in an oxide, this method's HSE06 missed by 0.09 eV on average and by at most 0.42, so close levels or spins may be in the wrong order, and 14 of the 60 came out metastable or at or beyond a band's edge. Against 18 measured binding energies HSE06 missed by 0.21 eV on average and by at most 0.74, nearly always binding too strongly. Other functionals' values weren't checked against measurements. Levels in wide-gap oxides and nitrides are probably less sure, since they move with the share of exact exchange. The large cell moved about 95% of r²SCAN's levels and bindings by 0.09 eV or less, though it tends to move a layered host's further. Searching 61 defects again, with three times the random moves, found a lower state in HSE06 for 5 of them, by 0.2 to 0.5 eV, and at 7 of 183 stable charges.", "definitions": "Each charge has the lowest sites, shape and spin that were found for it, so a level may join states on unlike sites. Levels are thermodynamic. Stable charges, structures and unlabelled values are HSE06's. A level at or just beyond an edge is of a localised state, and may lie inside the real gap, above all where HSE06's is too narrow. Another functional's values are for the same charges, from its own valence band, and may lie outside its own gap. They're left out where no such state was obtained in it, or its lowest isn't counted. A state isn't counted if a carrier has over 30% of its weight spread on the far half of the atoms, so shallow, hydrogen-like levels are missing, and such a donor or acceptor shows as charged across the gap. Nor is one in which the host breaks down at an extreme charge, by joining its anions with more holes than the parts bring or by further atoms leaving their sites, though most that have a milder charge's shape do count, as do most pairs with v_O at +2. Such states weren't searched in full. A state's energy is its cell's less the perfect cell's, with its electrons exchanged at the valence band's top and no reservoir for its atoms. Its nearest atoms are in Å from its middle. An atom's moment is the spin in its share of the cell, which can be a neighbour's dangling bond's. A small v is a vacancy.", "notes_with_values_in_HSE06_unless_they_name_another_method": [], "band_gap_eV": {"HSE06": 9.58, "PBE0": 10.33, "r2SCAN": 8.55}, "stable_charges_in_HSE06": [1, 0, -1, -2], "charge_transition_levels": [{"transition": "(+1/0)", "above_valence_band_eV": {"HSE06": 1.19, "PBE0": 1.57, "r2SCAN": 0.47, "r2SCAN_in_the_large_cell": 0.46}, "below_conduction_band_in_HSE06_eV": 8.38}, {"transition": "(0/-1)", "above_valence_band_eV": {"HSE06": 1.77, "PBE0": 2.15, "r2SCAN": 1.11, "r2SCAN_in_the_large_cell": 1.11}, "below_conduction_band_in_HSE06_eV": 7.8}, {"transition": "(-1/-2)", "above_valence_band_eV": {"HSE06": 2.38, "PBE0": 2.77, "r2SCAN": 1.85, "r2SCAN_in_the_large_cell": 1.85}, "below_conduction_band_in_HSE06_eV": 7.19}], "states": [{"method": "HSE06", "charge": 2, "stable_for_fermi_levels_eV": null, "net_spin_μB": 0, "structure": "A 4-fold site of Be is empty. Its largest moments, in μB, are 0.84 on O, 0.84 on O, -0.84 on O and -0.82 on O. With opposed moments it may be a broken-symmetry stand-in, in which case the true spin state and the gaps to other spins may differ.", "energy_eV": {"HSE06": 101.633}, "of_which_Kumagai_Oba_correction_eV": 0.84}, {"method": "HSE06", "charge": 1, "stable_for_fermi_levels_eV": [0.0, 1.19], "net_spin_μB": 3, "structure": "A 4-fold site of Be is empty. Its largest moments, in μB, are 0.68 on O, 0.68 on O, 0.67 on O and 0.62 on O.", "energy_eV": {"HSE06": 101.592}, "of_which_Kumagai_Oba_correction_eV": 0.176, "nearest_atoms": ["O 0.00 0.00 1.78", "O 0.00 1.69 -0.58", "O -1.47 -0.85 -0.58", "O 1.47 -0.85 -0.58"], "next_state_found": {"method": "HSE06", "higher_by_eV": {"HSE06": 0.16}, "net_spin_μB": 1, "structure": "A 4-fold site of Be is empty. Its largest moments, in μB, are -0.84 on O, 0.77 on O, 0.77 on O and 0.19 on O. With opposed moments it may be a broken-symmetry stand-in, in which case the true spin state and the gaps to other spins may differ."}}, {"method": "HSE06", "charge": 0, "stable_for_fermi_levels_eV": [1.19, 1.77], "net_spin_μB": 2, "structure": "A 4-fold site of Be is empty. Its largest moments, in μB, are 0.79 on O, 0.77 on O, 0.10 on O and 0.10 on O.", "energy_eV": {"HSE06": 102.784}, "of_which_Kumagai_Oba_correction_eV": 0, "nearest_atoms": ["O -0.03 1.67 -0.55", "O 1.44 -0.86 -0.55", "O -1.51 -0.87 -0.60", "O 0.00 0.00 1.85"]}, {"method": "HSE06", "charge": -1, "stable_for_fermi_levels_eV": [1.77, 2.38], "net_spin_μB": 1, "structure": "A 4-fold site of Be is empty. Its largest moments, in μB, are 0.79 on O.", "energy_eV": {"HSE06": 104.557}, "of_which_Kumagai_Oba_correction_eV": 0.32, "nearest_atoms": ["O 0.00 1.71 -0.56", "O -1.48 -0.86 -0.55", "O 1.48 -0.86 -0.56", "O 0.00 0.00 1.85"], "next_state_found": {"method": "HSE06", "higher_by_eV": {"HSE06": 0.4}, "net_spin_μB": 1, "structure": "A 4-fold site of Be is empty. Of the host's other atoms, these have drawn together: Be–Be from 2.68 to 2.17 Å, O–Be from 2.72 to 1.77 Å and Be–Be from 2.68 to 2.17 Å. Of the host's other atoms, these have drawn apart: O–Be from 1.65 to 2.59 Å. Its largest moments, in μB, are 0.69 on O."}}, {"method": "HSE06", "charge": -2, "stable_for_fermi_levels_eV": [2.38, 9.58], "net_spin_μB": 0, "structure": "A 4-fold site of Be is empty.", "energy_eV": {"HSE06": 106.941}, "of_which_Kumagai_Oba_correction_eV": 1.12, "nearest_atoms": ["O 0.00 -1.74 -0.59", "O 1.50 0.87 -0.59", "O -1.50 0.87 -0.59", "O 0.00 0.00 1.85"]}, {"method": "HSE06", "charge": -3, "stable_for_fermi_levels_eV": null, "net_spin_μB": 1, "structure": "A 4-fold site of Be is empty. Of the host's other atoms, these have drawn together: Be–Be from 2.69 to 2.21 Å, Be–Be from 2.69 to 2.20 Å and Be–Be from 2.69 to 2.15 Å. Its largest moments, in μB, are 0.23 on Be, 0.22 on Be and 0.21 on Be.", "energy_eV": {"HSE06": 117.612}, "of_which_Kumagai_Oba_correction_eV": 2.311}, {"method": "HSE06", "charge": -4, "stable_for_fermi_levels_eV": null, "net_spin_μB": 0, "structure": "A 4-fold site of Be is empty. Of the host's other atoms, these have drawn together: Be–Be from 2.69 to 1.92 Å, Be–Be from 2.69 to 1.92 Å and Be–Be from 2.69 to 1.92 Å. Of the host's other atoms, these have drawn apart: Be–O from 1.64 to 2.23 Å, O–Be from 1.64 to 2.24 Å and Be–O from 1.64 to 2.24 Å.", "energy_eV": {"HSE06": 126.995}, "of_which_Kumagai_Oba_correction_eV": 3.864}], "search": {"charges_tried": [-4, -3, -2, -1, 0, 1, 2], "r2SCAN_relaxations_in_the_small_cell": 464, "r2SCAN_relaxations_in_the_main_cell": 40, "HSE06_relaxations": 27}, "host_crystal": {"lattice": "relaxed in r²SCAN", "primitive_cell_Å": ["2.6903 0.0000 0.0000", "-1.3452 2.3299 0.0000", "0.0000 0.0000 4.3696"], "atoms_Å": ["Be 0.0000 1.5532 0.0005", "Be 1.3452 0.7766 2.1854", "O 0.0000 1.5532 1.6512", "O 1.3452 0.7766 3.8360"], "static_permittivity_in_r2SCAN_xx_yy_zz": [6.7, 6.7, 7.5], "supercells": {"small": {"atoms": 104, "nearest_image_Å": 9.7}, "main": {"atoms": 224, "nearest_image_Å": 12.5, "matrix": [[-3, -5, 1], [-5, -3, -1], [4, 1, -2]], "k_point": [0.105, -0.188, -0.333]}, "large": {"atoms": 456, "nearest_image_Å": 16}}}, "run_times": ["search of many r²SCAN relaxations, four at a time, in the small cell, 7 runs (103 atoms): 330 to 1,683 s each on 16 vCPUs (AMD EPYC).", "r²SCAN relaxation, in the main cell, 41 runs: 31 to 275 s each on 8 vCPUs (AMD EPYC).", "HSE06 band edges, in the primitive cell (4 atoms): 8 s on 32 vCPUs (AMD EPYC).", "r²SCAN band edges, in the primitive cell, 2 runs (4 atoms): 6 to 8 s each on 32 vCPUs (AMD EPYC).", "HSE06 relaxation, in the main cell, 28 runs: 5 to 22 s each on one H100.", "r²SCAN relaxation, in the large cell, 6 runs: 4 to 9 s each on one H100.", "PBE0 relaxation, in the main cell, 6 runs: 5 to 8 s each on one H100.", "PBE0 band edges, in the primitive cell (4 atoms): 6 s on 32 vCPUs (AMD EPYC)."]}